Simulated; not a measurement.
{"formula": "SrBi(BO3)2", "space_group": "C2/c", "property": "orbital make-up of the electronic states", "method": {"name": "r²SCAN, with Löwdin's projections of the states", "program": "our DFT code", "known_error": "In our tests on 61 crystals, our DFT code and VASP agreed within 0.05 eV on a centre and 1 point on a share nine times in ten, but another choice of orbitals often changes a share by 10 to 60% of itself, and typically moves a centre by 0.1 eV, or by 0.3 for an early metal's d and 0.7 for a metal's p."}, "notes": ["Our DFT code projects the states on free atoms' orbitals, made orthogonal by Löwdin's method, and our own script averages over energy, so counts and shares are approximate.", "A shell's centre is the mean energy of the middle 80% of its filled states, over all its element's atoms, and its marks are the means around their 10% and 90% points. Its count includes its share of the bonds, so a formally empty shell has one too.", "What a shell has below the lowest energy that is counted, as in the 2s bands of N, O and F, is left out, so its count can be short.", "Energies are from the Fermi level, and states are counted down to −12 eV, or −17 for Bi 6s. A shell may have gaps between its marks, so its centre is a mean and needn't be a level. Weight in a distant band can pull a mark far out, and the centre too.", "Densities of states are of both spins, and are converged to about 5%, except beside narrow peaks and in dips. Those at the Fermi level are averaged over about 0.1 eV, so beside a steep edge they take in its tail.", "The rest of the states lies in shells that aren't named, such as most elements' outer s, or in no orbital, as between the atoms. Most metals' empty p shells aren't projected on, so their neighbours' counts and shares take in part of that weight.", "The empty d shell of Sr is projected on for the shares, and not for the counts.", "The d shell of Sr is wide enough to take in part of the neighbours' states, so its weight at the Fermi level can be too high.", "These states are calculated without spin–orbit coupling, which would split Bi 6p."], "caution": "The crystal's structure or ground state is in some doubt; see the notes after the results.", "structure": {"cell": {"a": 8.777, "b": 9.703, "c": 6.547, "beta": 107.91}, "sites": [["Sr", "4e", 0, 0.1153, 0.25], ["Bi", "4e", 0, 0.6731, 0.25], ["B", "8f", 0.2266, 0.4055, 0.2261], ["O", "8f", 0.1112, 0.3187, 0.1081], ["O", "8f", 0.1213, 0.14, 0.6591], ["O", "8f", 0.2111, 0.4545, 0.7452]], "relaxed_in": "r²SCAN", "starting_structure": "a calculated one from the Alexandria database"}, "values": {"filled_shells": {"Bi 6s": {"electrons_per_atom": 1.6, "centre_eV": -8.92, "lower_mark_eV": -10.9, "upper_mark_eV": -0.8}, "Bi 6p": {"electrons_per_atom": 1.2, "centre_eV": -5.45, "lower_mark_eV": -7.3, "upper_mark_eV": -2.8}, "B 2p": {"electrons_per_atom": 1.0, "centre_eV": -5.15, "lower_mark_eV": -6.6, "upper_mark_eV": -3.7}, "O 2p": {"electrons_per_atom": 5.0, "centre_eV": -3.68, "lower_mark_eV": -6.7, "upper_mark_eV": -1.7}}, "states_at_the_fermi_level_per_eV_per_atom": 0.28, "mean_states_per_eV_per_atom_in_ranges_from_the_fermi_level": {"−1.5 to 0 eV": 0.18, "−0.3 to 0 eV": 0.2, "0 to 0.3 eV": 0.26, "0 to 1.5 eV": 0.066}, "shares_at_the_fermi_level_percent": {"O 2p": 69, "Bi 6s": 22, "B 2p": 2, "Sr 4d": 1, "Bi 6p": 1, "the rest": 5}, "states_at_the_fermi_level_per_eV_per_atom_of_its_element": {"Sr 4d": 0.034, "Bi 6s": 0.62, "Bi 6p": 0.018, "B 2p": 0.026, "O 2p": 0.33}}, "ground_state": {"method": "r²SCAN", "program": "our DFT code", "energy_above_hull_meV_per_atom": 63, "magnetic_order": "none"}, "notes_on_the_results": {"notes": ["Within 1.5 eV of the Fermi level the density of states, per eV and atom and averaged over about 0.1 eV, is highest (0.58) at −1.40 eV. Within 1.5 eV of the Fermi level it is lowest (0.000) at the upper end of that range.", "The remaining notes are on the crystal's structure and ground state.", "By the formula's charges, its Bi has a partly filled s shell, so in the real crystal those ions may split into two valences and open a gap. In our tests BaBiO₃, SrBiO₃ and BiO₂ were metals with one Bi site, but had gaps in lower forms with two."]}, "run_times": {"this_property": ["Our DFT code, r²SCAN single point with density of states, 2 runs (20 atoms, 6×6×6 k-mesh, 11×11×11 k-mesh for the density of states): 46 to 57 s each on 16 vCPUs (AMD EPYC).", "Of these, the runs added for the analysis of the shells (methods run: r²SCAN) used 12 vCPU-minutes.", "Of these, the runs added for the analysis of the Fermi level (methods run: r²SCAN) used 15 vCPU-minutes.", "A calculation may also rest on runs that weren't added for it."]}}